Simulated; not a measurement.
{"defect": "a vacancy of O", "place": "2.1 Å into the amorphous SiO₂ from interface 2, orthorhombic HfO₂(100) over amorphous SiO₂", "stack": "orthorhombic HfO₂(100) on amorphous SiO₂", "series": ["the O vacancy in a stack of orthorhombic HfO₂(100) on amorphous SiO₂, by its depth at interface 2, orthorhombic HfO₂(100) over amorphous SiO₂"], "model": "The clean cell has 261 atoms and is 11.3 × 11.3 Å in the plane. It repeats 13 Å of orthorhombic HfO₂ and 13 Å of amorphous SiO₂, with no vacuum. The periodic stack has 13 Å of orthorhombic HfO₂(100), at its own lattice, and 13 Å of amorphous SiO₂, with two abrupt interfaces and no hydrogen. The crystal's longest axis is normal to the interfaces, so it is polarised along them, and not across them. The glass was melted and quenched between the crystal's faces, with springs to keep the crystal whole, on the learned potential NEP89, and then annealed on the learned potential PET-MAD, while a restraint kept the layers from polarising along the normal. This one was chosen from 8 that r²SCAN relaxed, by their energies, gaps, built-in fields and odd coordinations. r²SCAN aged it by keeping whichever of 210 local disturbances lowered it, and relaxed its atoms and its period. It is one model of many possible local structures.", "method": "Plane-wave PAW DFT in our DFT code, with waves that fade out about a cutoff of 510 eV and end at 561, the one k-point (¼, ¼, ¼) and 0.01 eV of Gaussian smearing. The meta-GGA r²SCAN and the screened hybrid HSE06 each relaxed all the atoms, at a fixed lattice. The learned potential PET-MAD, which knows no charge, relaxed 48 starts near this site and proposed 12 forms. Rough neutral single points, and then the relaxed states' orbitals, suggested which charges could be stable with the Fermi level between about -0.5 and 7.0 eV on HSE06's scale below. No charge past ±4 was tried, nor past ±2 in a cell that differs from the clean one only by an O atom or an added H. r²SCAN relaxed the likeliest forms, and some that were built by rule, with the charge +2, +1 or 0. In each charge that it held, it also relaxed any new form among the lowest two that another learned potential found from those forms and 32 or more distortions. That search had two rounds, whose starts and forms are counted together, repeats included. The second had more and other distortions, and handed up to twice as many forms to r²SCAN. HSE06 relaxed the lowest of them and further starts, with the charge +2, +1 or 0. Each charge's lowest state was then solved again, in every functional, with a free spin and a search for lower electronic states. A charge counts only if it stays at the defect. Its periodic images are removed by this study's own solution of Komsa and Pasquarello's model, with a Gaussian charge and a fitted dipole between layers of calculated permittivity, lined up at the far atoms. As a check, HSE06 relaxed each state again in a cell of twice the area, without that search. A layer's band edges are calculated apart, in the same functional on a k-mesh, and lined up by the potential at its inner atoms. They are the bulk material's, and lack a thin layer's confinement, though a monolayer's are those of the lone sheet. A crystal's have r²SCAN's shift from spin–orbit coupling, which nothing else has, and a glass's lie in the tails of its bands. No energy has vibrations or temperature.", "known_errors": "Against 10 measured levels of dangling bonds at Si and SiC under SiO₂, HSE06 was 0.58 eV off on average (28% of the gap). That failed our check, as it did no better between like cases than predicting no change. On Si its +1/0 levels were on average 0.31 eV too low (28%), and its 0/−1 levels 0.13 eV too high (12%). On SiC those of a C adatom over a second-layer C, which may not be the measured centre, were 2.01 eV too high (62%). Against 46 measured levels of main-group defects in bulk crystals, placed in the middle of such stacks' channels, HSE06 gave a value for 43, and was 0.13 eV off on average (7% of the gap). That missed our marks, but beat predicting no change between like cases. Against 24 measured levels of transition metals placed likewise, HSE06 was 0.18 eV off on average (13% of the gap). That passed our check. Against 9 measured levels in insulators, which are less surely assigned, HSE06 gave a value for 7, and was 0.54 eV off on average (8% of the insulator's calculated gap), mostly too low. That missed our marks, but beat predicting no change between like cases. Against 36 measured valence offsets at insulators, HSE06 was 0.73 eV off on average (36% of their size), mostly too low. That missed our marks, but beat predicting no change between like cases. HSE06's isotropic hyperfine couplings were a median of 22% from 9 measured ones. That missed our marks, but beat predicting no change between like cases. This stack's HSE06 barrier for holes from orthorhombic HfO₂ into amorphous SiO₂, as a mean over its interfaces, is 0.52 eV (52%) under the median of 2 laboratories' measurements. A 4×4 k-mesh moved r²SCAN's formation energies of seven defects by up to 0.03 eV (about 1%) in a stack on Si that is 12 Å wide, and a Si vacancy's by 0.18 eV (about 5%) in one of 11 Å. The search for forms had one round unless the method says two, and it can miss a lower one, above all in a glass. After one round, a harder search put some charge over 0.1 eV lower in r²SCAN in 18 of 70 random defects, by 0.55 eV on average (19% of those formation energies) and up to 1.3. After two, a third round did so in 8 of 50 others, by 0.47 eV on average (23% of those formation energies) and up to 1.0. A state with fewer than two unpaired electrons had our DFT code's light search for lower electronic states, and its standard one lowered none of 180 such states. In 139 defects, VASP's r²SCAN levels on the same structures differed by 0.02 eV on average (0.8% of the first layer's HSE06 gap).", "notes": ["A cell of twice the area moves HSE06's energy of charge +2 by +0.30 eV, so the values aren't converged to better than that.", "The defect may have further levels in its own layer's wider gap, since a charge whose orbital lies in the bands of orthorhombic HfO₂ can't be kept on it here."], "conventions": "Edges, levels and orbitals count from each functional's own valence edge of orthorhombic HfO₂, where that layer comes nearest to the defect. A formation energy has the Fermi level there, and exchanges atoms with O₂ molecules. Atoms keep their numbers in the clean stack. The near atoms' places count from the defect's centre, with z across the layers. Each is at its periodic image nearest that, so a bond may cross the cell's edge. An IAO charge is an atom's charge in our DFT code's intrinsic atomic orbitals. A distortion includes any shift of whole layers against each other, which so small a cell can exaggerate.", "the_site_in_the_clean_stack_in_HSE06": {"atoms": [{"atom": "O258", "bonds_angstrom": ["Si 1.588", "Si 1.622"], "bond_angles_degrees": [132.6], "iao_charge": -0.91}], "distances_between_its_neighbours_angstrom": [2.94]}, "band_edges_eV": {"HSE06": {"orthorhombic HfO₂": {"valence": 0.0, "conduction": 6.03}, "amorphous SiO₂": {"valence": -0.46, "conduction": 7.02}}, "HISS": {"orthorhombic HfO₂": {"valence": 0.0, "conduction": 6.91}, "amorphous SiO₂": {"valence": -0.49, "conduction": 8.05}}, "TASK": {"orthorhombic HfO₂": {"valence": 0.0, "conduction": 5.81}, "amorphous SiO₂": {"valence": -0.44, "conduction": 8.06}}, "r²SCAN": {"orthorhombic HfO₂": {"valence": 0.0, "conduction": 4.89}, "amorphous SiO₂": {"valence": -0.38, "conduction": 5.98}}, "G₀W₀ from HSE06, in the bulk crystal, on HSE06's scale, with no like correction to the defect's levels": {"known_error": "G₀W₀'s edges aren't shown to be better than the hybrids'. It has no vertex terms or vibrations, its gap of Si is 1.41 eV, or 26% over the 1.12 measured at room temperature, and a start from r²SCAN made seven crystals' gaps 6 to 15% narrower.", "orthorhombic HfO₂": {"valence": -0.82, "conduction": 6.08}}}, "lowest held charges as the Fermi level rises through the gap of orthorhombic HfO₂": {"HSE06": ["+2", "0"], "HISS": ["+2", "0"], "TASK": ["+2", "0"], "r²SCAN": ["+2", "0"]}, "charge_transition_levels": [{"charges": "+2/+1", "eV": {"HSE06": 2.43, "HISS": 3.02, "TASK": 1.95, "r²SCAN": 1.5}, "against orthorhombic HfO₂": {"in the gap": ["HSE06", "HISS", "TASK", "r²SCAN"]}, "in_HSE06": {"both_charges_can_be_the_lowest": false, "mass_weighted_distortion_angstrom_root_u": 19.9, "note": "The two charges differ in their bonds, so the distortion and any relaxation energy include that rebonding, which may have a barrier.", "from the edges of orthorhombic HfO₂, eV": {"over_valence": 2.43, "under_conduction": 3.6}, "from the edges of amorphous SiO₂, eV": {"over_valence": 2.89, "under_conduction": 4.59}, "at the fixed atoms of charge +2": {"vertical_level_eV": 5.67, "relaxation_energy_eV": 3.24}, "eV in a cell of twice the area": 2.17}}, {"charges": "+2/0", "eV": {"HSE06": 1.5, "HISS": 2.07, "TASK": 0.97, "r²SCAN": 0.71}, "against orthorhombic HfO₂": {"in the gap": ["HSE06", "HISS", "TASK", "r²SCAN"]}, "in_HSE06": {"both_charges_can_be_the_lowest": true, "mass_weighted_distortion_angstrom_root_u": 21.2, "note": "The two charges differ in their bonds, so the distortion and any relaxation energy include that rebonding, which may have a barrier.", "from the edges of orthorhombic HfO₂, eV": {"over_valence": 1.5, "under_conduction": 4.53}, "from the edges of amorphous SiO₂, eV": {"over_valence": 1.95, "under_conduction": 5.52}, "eV in a cell of twice the area": 1.36}}, {"charges": "+1/0", "eV": {"HSE06": 0.56, "HISS": 1.13, "TASK": -0.01, "r²SCAN": -0.09}, "against orthorhombic HfO₂": {"in the gap": ["HSE06", "HISS"], "under the valence edge": ["TASK", "r²SCAN"]}, "in_HSE06": {"both_charges_can_be_the_lowest": false, "mass_weighted_distortion_angstrom_root_u": 3.2, "note": "The two charges differ in their bonds, so the distortion and any relaxation energy include that rebonding, which may have a barrier.", "from the edges of orthorhombic HfO₂, eV": {"over_valence": 0.56, "under_conduction": 5.47}, "from the edges of amorphous SiO₂, eV": {"over_valence": 1.02, "under_conduction": 6.45}, "at the fixed atoms of charge +1": {"vertical_level_eV": 2.62, "relaxation_energy_eV": 2.05}, "eV in a cell of twice the area": 0.55}}], "U = E(q+1) + E(q−1) − 2E(q), in eV, by q": {"+1": {"HSE06": -1.87, "HISS": -1.89, "TASK": -1.96, "r²SCAN": -1.6}}, "charge_states": [{"charge": "+2", "formation_energy_eV": {"HSE06": 2.13, "HISS": 1.45, "r²SCAN": 3.86}, "in_HSE06": {"net_spin_moment_mu_B": 0, "atoms": [{"atom": "Si174", "bonds_angstrom": {"O227": 1.571, "O223": 1.605, "O261": 1.634, "O111": 1.687}, "bond_angles_degrees": [96.7, 97.9, 98.7, 112.3, 116.6, 135.1], "iao_charge": 1.67, "iao_charge_in_the_clean_stack": 1.76}, {"atom": "Si184", "bonds_angstrom": {"O221": 1.552, "O140": 1.554, "O133": 1.557}, "bond_angles_degrees": [117.1, 119.0, 123.7], "iao_charge": 1.91, "iao_charge_in_the_clean_stack": 1.86}, {"atom": "Hf1", "bonds_angstrom": {"O251": 2.009, "O125": 2.032, "O150": 2.038, "O227": 2.08, "O111": 2.144, "O108": 2.213}, "iao_charge": 1.57, "iao_charge_in_the_clean_stack": 1.61}, {"atom": "O223", "bonds_angstrom": {"Si174": 1.605, "Hf6": 2.076, "Hf2": 2.286}, "bond_angles_degrees": [96.2, 109.0, 130.1], "iao_charge": -0.85, "iao_charge_in_the_clean_stack": -0.85}, {"atom": "Hf2", "bonds_angstrom": {"O124": 2.045, "O112": 2.074, "O201": 2.144, "O110": 2.164, "O188": 2.193, "O223": 2.286, "O261": 2.308}, "iao_charge": 1.64, "iao_charge_in_the_clean_stack": 1.6}, {"atom": "O99", "bonds_angstrom": {"Hf18": 2.014, "Hf7": 2.113, "Hf11": 2.152}, "bond_angles_degrees": [104.0, 121.3, 133.6], "iao_charge": -0.77, "iao_charge_in_the_clean_stack": -0.81}, {"atom": "Hf8", "bonds_angstrom": {"O136": 1.905, "O122": 2.024, "O261": 2.103, "O111": 2.238, "O93": 2.26, "O208": 2.312, "O110": 2.482}, "iao_charge": 1.54, "iao_charge_in_the_clean_stack": 1.55}, {"atom": "O227", "bonds_angstrom": {"Si174": 1.571, "Hf1": 2.08}, "bond_angles_degrees": [95.0], "iao_charge": -0.85, "iao_charge_in_the_clean_stack": -0.86}], "distances_across_the_defect_angstrom": {"Si174–Si184": 3.91}, "new_bonds_angstrom": {"Hf2–O223": 2.29, "Hf5–O95": 2.52, "Hf8–O208": 2.31, "O111–Si174": 1.69}, "broken_bonds_angstrom": {"Hf1–O223": 3.68, "Hf2–O99": 3.35, "Hf8–O227": 3.95, "Hf12–O111": 3.24, "Hf17–O111": 3.14}, "largest_move_of_a_host_atom_angstrom": {"within 5 Å": 1.65, "beyond": 0.67}, "localised_orbitals": [{"eV": 5.13, "spin": "both", "filling": 0.0, "share_on_the_near_atoms": 0.84, "largest_shares": {"Si184": 0.38, "O221": 0.12, "O140": 0.11, "O133": 0.09}}, {"eV": 5.79, "spin": "both", "filling": 0.0, "share_on_the_near_atoms": 0.54, "largest_shares": {"Si184": 0.29, "O221": 0.07, "O140": 0.07, "O133": 0.06}}], "included_correction_for_periodic_images_eV": 0.27, "near_atoms_angstrom": {"Si174": [-0.17, 0.7, 1.96], "Si184": [-1.1, 0.29, -1.81], "O227": [0.74, 1.69, 1.15], "O221": [-0.05, -0.77, -2.23], "O261": [-1.66, 0.06, 1.76], "O223": [0.58, -0.68, 2.3], "O140": [-0.75, 1.78, -1.54], "O133": [-2.54, -0.21, -1.53], "O111": [-0.53, 1.7, 3.27], "Hf2": [-1.26, -1.77, 3.11], "Si173": [0.54, -1.53, -3.59], "Si157": [-1.42, 3.23, -2.04], "O200": [3.55, -0.23, 2.03], "O188": [-2.82, -2.47, 1.74], "Hf1": [1.16, 2.92, 2.77], "Hf8": [-2.72, 1.37, 3.02], "Hf6": [2.19, -1.05, 3.55], "Si161": [-3.56, -1.39, -2.11], "O201": [-0.84, -3.73, 2.37], "O208": [-4.37, 0.74, 1.51], "O124": [0.47, -2.22, 4.1], "O136": [-3.0, 3.05, 2.17], "O150": [2.71, 3.64, 1.65], "O110": [-1.67, -0.24, 4.59], "O251": [0.57, 4.64, 1.9], "O125": [2.84, 2.43, 3.8], "O122": [-4.12, 0.24, 3.96], "O112": [-2.7, -2.57, 4.37], "O108": [0.68, 4.09, 4.58], "O93": [-2.87, 2.71, 4.83], "Hf7": [0.03, -5.27, 3.46], "Hf11": [0.99, -3.15, 5.89], "O99": [-0.69, -4.32, 5.21], "Hf18": [-2.52, -4.09, 6.01]}}, "change of HSE06's formation energy in a cell of twice the area, eV": 0.3, "higher_forms_without_the_electronic_search": {"r²SCAN": [{"eV_higher": 0.59, "net_spin_moment_mu_B": 0, "new_bonds_angstrom": {"Si184–O206": 1.85}, "broken_bonds_angstrom": {"Hf8–O261": 3.51}}, {"eV_higher": 0.87, "net_spin_moment_mu_B": 0, "broken_bonds_angstrom": {"Hf8–O261": 3.58}}]}}, {"charge": "+1", "formation_energy_eV": {"HSE06": 4.56, "HISS": 4.46, "r²SCAN": 5.37}, "in_HSE06": {"net_spin_moment_mu_B": 1, "atoms": [{"atom": "Si174", "bonds_angstrom": {"O223": 1.589, "O227": 1.592, "O261": 1.6}, "bond_angles_degrees": [104.1, 104.5, 116.1], "iao_charge": 1.46, "iao_charge_in_the_clean_stack": 1.76}, {"atom": "Si184", "bonds_angstrom": {"O221": 1.576, "O133": 1.58, "O140": 1.583}, "bond_angles_degrees": [111.5, 118.4, 119.4], "iao_charge": 1.66, "iao_charge_in_the_clean_stack": 1.86}], "distances_across_the_defect_angstrom": {"Si174–Si184": 2.82}, "largest_move_of_a_host_atom_angstrom": {"within 5 Å": 0.49, "beyond": 0.25}, "hirshfeld_spins": {"Si174": 0.33, "Si184": 0.29, "O261": 0.07, "O140": 0.07}, "hyperfine_couplings_MHz": [{"atom": "Si174", "isotope": "Si-29", "isotropic": -230.2, "principal_values": [-289.0, -201.1, -200.5]}, {"atom": "Si184", "isotope": "Si-29", "isotropic": -223.5, "principal_values": [-263.9, -203.5, -203.1]}, {"atom": "O140", "isotope": "O-17", "isotropic": -62.4, "principal_values": [-83.9, -51.8, -51.4]}, {"atom": "O261", "isotope": "O-17", "isotropic": -35.3, "principal_values": [-59.6, -23.3, -22.8]}], "localised_orbitals": [{"eV": 1.91, "spin": "down", "filling": 0.0, "share_on_the_near_atoms": 0.96, "largest_shares": {"Si174": 0.33, "Si184": 0.26, "O261": 0.07, "O140": 0.07}}], "included_correction_for_periodic_images_eV": 0.11, "near_atoms_angstrom": {"Si174": [-0.25, 0.54, 1.43], "Si184": [-0.87, 0.29, -1.31], "O221": [0.08, -0.67, -2.12], "O223": [1.17, 0.39, 2.12], "O140": [-0.69, 1.86, -1.45], "O261": [-1.42, -0.38, 2.04], "O133": [-2.33, -0.29, -1.2], "O227": [-0.69, 2.03, 1.78], "Si173": [0.42, -1.33, -3.59], "Si157": [-1.45, 3.2, -2.04], "Hf2": [-1.37, -2.02, 3.29], "Si161": [-3.4, -1.24, -2.04], "Hf1": [0.97, 2.75, 3.0], "O200": [3.74, -0.2, 1.96], "Hf6": [2.3, -0.83, 3.46], "O124": [0.58, -2.0, 3.77], "Hf8": [-2.28, 1.41, 3.4]}}, "change of HSE06's formation energy in a cell of twice the area, eV": 0.04, "higher_forms_without_the_electronic_search": {"r²SCAN": [{"eV_higher": 0.61, "net_spin_moment_mu_B": 1, "new_bonds_angstrom": {"Si184–O206": 1.86}}, {"eV_higher": 1.26, "net_spin_moment_mu_B": 1, "new_bonds_angstrom": {"Hf2–O223": 2.27, "Hf5–O95": 2.58, "Hf8–O208": 2.28, "O111–Si174": 1.71}, "broken_bonds_angstrom": {"Hf1–O223": 3.66, "Hf2–O99": 3.39, "Hf8–O227": 3.99, "Hf12–O111": 3.24, "Hf17–O111": 3.17}}]}}, {"charge": "0", "formation_energy_eV": {"HSE06": 5.13, "HISS": 5.59, "r²SCAN": 5.27}, "in_HSE06": {"net_spin_moment_mu_B": 0, "atoms": [{"atom": "Si174", "bonds_angstrom": {"O227": 1.637, "O223": 1.645, "O261": 1.651, "Si184": 2.398}, "bond_angles_degrees": [96.6, 97.3, 107.3, 107.5, 110.5, 132.1], "iao_charge": 1.28, "iao_charge_in_the_clean_stack": 1.76}, {"atom": "Si184", "bonds_angstrom": {"O221": 1.618, "O140": 1.62, "O133": 1.622, "Si174": 2.398}, "bond_angles_degrees": [99.4, 104.9, 106.0, 111.5, 112.5, 122.4], "iao_charge": 1.45, "iao_charge_in_the_clean_stack": 1.86}], "distances_across_the_defect_angstrom": {"Si174–Si184": 2.4}, "new_bonds_angstrom": {"Si174–Si184": 2.4}, "largest_move_of_a_host_atom_angstrom": {"within 5 Å": 0.58, "beyond": 0.3}, "localised_orbitals": [{"eV": -0.19, "spin": "both", "filling": 1.0, "share_on_the_near_atoms": 0.46, "largest_shares": {"Si174": 0.12, "Si184": 0.11, "O140": 0.05, "O230": 0.04}}], "included_correction_for_periodic_images_eV": 0.0, "near_atoms_angstrom": {"Si184": [-0.74, 0.28, -1.05], "Si174": [-0.27, 0.51, 1.29], "O221": [0.14, -0.67, -2.03], "O223": [1.13, 0.4, 2.14], "O140": [-0.68, 1.84, -1.49], "O133": [-2.25, -0.3, -1.15], "O261": [-1.41, -0.35, 2.11], "O227": [-0.7, 1.99, 1.82], "Si173": [0.43, -1.28, -3.5], "Si157": [-1.42, 3.16, -2.04], "Si161": [-3.3, -1.19, -1.99], "Hf2": [-1.36, -2.0, 3.27], "Hf1": [0.96, 2.67, 2.96], "Hf6": [2.28, -0.8, 3.43], "O200": [3.75, -0.2, 1.96], "Hf8": [-2.22, 1.36, 3.37], "O124": [0.58, -2.02, 3.78]}}, "change of HSE06's formation energy in a cell of twice the area, eV": 0.03, "higher_forms_without_the_electronic_search": {"r²SCAN": [{"eV_higher": 3.49, "net_spin_moment_mu_B": 0, "new_bonds_angstrom": {"Si184–O206": 1.9}}]}}], "to_add_to_HSE06's_formation_energies_eV": {"with O from amorphous SiO₂ that is in equilibrium with the element Si": -4.29}, "agreement_of_the_functionals": {"formation_energies_of_one_sign": "3 of 3"}, "run_times": ["r²SCAN relaxation in our DFT code, 15 runs (260 to 261 atoms): 95 to 1,150 s each on 16 vCPUs (AMD EPYC, AMD EPYC 9755, AMD EPYC 9R45, Intel Xeon, Intel Xeon 6975P-C).", "search of the defect's forms with the learned potential PET-MAD, 2 runs (260 atoms): 300 to 360 s each on 16 vCPUs (AMD EPYC).", "r²SCAN single point with a search for lower states in our DFT code, 5 runs (260 to 261 atoms): 261 to 1,153 s each on 16 vCPUs (AMD EPYC, AMD EPYC 9755, Intel Xeon).", "r²SCAN rough single points on the proposed forms in our DFT code, 2 runs (260 atoms): 285 to 297 s each on 16 vCPUs (AMD EPYC, Intel Xeon).", "relaxations with a learned potential, and not DFT, 6 runs (260 atoms): 7 to 11 s each on one shared H100.", "HSE06 relaxation in our DFT code (261 atoms): 481 s on 32 vCPUs (AMD EPYC).", "HSE06 single point with a search for lower states in our DFT code (261 atoms): 63 s on one H200.", "HSE06 relaxation in our DFT code, 3 runs (260 atoms): 20 to 38 s each on one H100.", "HSE06 single point with a search for lower states in our DFT code, 3 runs (260 atoms): 59 to 103 s each on one H100.", "HISS single point with a search for lower states in our DFT code, 3 runs (260 atoms): 2,526 to 3,593 s each on 32 vCPUs (AMD EPYC 9755).", "HISS single point with a search for lower states in our DFT code (261 atoms): 75 s on one H200.", "TASK single point with a search for lower states in our DFT code, 2 runs (260 to 261 atoms): 414 to 986 s each on 16 vCPUs (AMD EPYC, AMD EPYC 9755).", "TASK single point with a search for lower states in our DFT code, 2 runs (260 atoms): 18 to 20 s each on one H100.", "HSE06 single point with a search for lower states in our DFT code, 2 runs (260 atoms): 2,634 to 13,760 s each on 32 vCPUs (AMD EPYC 9755, Intel Xeon).", "HSE06 relaxation in our DFT code (522 atoms): 42 s on one H200.", "HSE06 relaxation in our DFT code, 3 runs (521 atoms): 1,864 to 4,936 s each on 60 vCPUs (AMD EPYC)."]}